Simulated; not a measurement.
{"formula": "FeVO4", "space_group": "Cmcm", "property": "magnetocrystalline anisotropy and orbital moments", "method": {"name": "r²SCAN with spin–orbit coupling, in the projected form, by second variation, without the spins' canting", "program": "dft", "known_error": "On insulators with first-row d³ or high-spin d⁵ ions in our tests, it missed the measured anisotropy by up to 0.35 meV per magnetic atom. On eight of those in the DFT code, second variation missed by up to 0.13 meV, which was half of that crystal's measured value, and gave the wrong sign for one with a tiny anisotropy. r²SCAN has no unique form for spins that can tilt. On 60 random magnets with small cells, in the DFT code but with older PAW data and coarser k-meshes, the spin–orbit part in its multicollinear form, which we trust less, differed from the projected form's by a median of 21%, and had the other sign for 6."}, "notes": ["The anisotropy is for 0 K, and includes the dipolar energy. We haven't tested the orbital moments against measurements.", "An element's sites are numbered as they come in the structure.", "The remaining notes are on the crystal's structure and ground state.", "In our tests on oxides, the gap in r²SCAN with a U missed measured ones by 0.5 eV on average, and was about as often too wide as too narrow.", "r²SCAN+U can choose the wrong magnetic order, or give one to a crystal that really has none."], "caution": "Some of these results are doubtful; see the notes after them.", "structure": {"cell": {"a": 5.606, "b": 8.256, "c": 6.191}, "sites": [["Fe", "4a", 0, 0, 0], ["V", "4c", 0, 0.3573, 0.25], ["O", "8f", 0, 0.2382, 0.0341], ["O", "8g", 0.2363, 0.977, 0.25]], "relaxed_in": "r²SCAN+U (U = 2.5 eV on Fe and 1 eV on V)", "starting_structure": "a measured one from the Crystallography Open Database"}, "values": {"anisotropy_constant_MJ_per_m3": 0.002, "anisotropy_energy_meV_per_magnetic_atom": 0.0009, "easy_axis": "c", "hard_axis": "b", "direction_is_clear_of_the_known_error": false, "orbital_moments_μB": {"spins along c": {"Fe": 0.016}, "spins along a": {"Fe": 0.014}}}, "ground_state": {"method": "r²SCAN+U", "program": "dft", "energy_above_hull_meV_per_atom": 4, "magnetic_order": "antiferromagnetic"}, "notes_on_the_results": {"notes": ["In the calculated order, spins are opposed in all of the Fe–Fe pairs at 3.10 Å. The real crystal's pattern can be another.", "Spin–orbit coupling is added to the collinear state by second variation. In r²SCAN the spin moments within atomic spheres are Fe ±3.89, O1 ±0.06 μB. This calculation leaves out the U, so its moments and gap differ from the ground state's. Without spin–orbit coupling, and on a rough k-mesh, the gap is about 1.7 eV.", "The easiest direction comes out as c. Spins along a cost 0.0009 meV per magnetic atom more, and along b, the hardest, 0.0066. The barrier between the first two is K = 0.0020 MJ/m³. K is less than semilocal functionals usually miss by in an insulator, so which direction is easier isn't settled.", "In meV per magnetic atom, the energy along a less that along c is made of +0.074 from spin–orbit coupling in second variation and −0.074 from the dipolar fields between the atoms (without a sample's shape). Half the change in each element's spin–orbit energy is Fe +0.081, V +0.009, O −0.016. That splits what two elements cause together equally between them, and would add up to the first part if second order were exact.", "Orbital moments are means over a site's atoms, projected on orthogonalised (Löwdin) atomic orbitals, in second variation, and positive where parallel to the atom's spin.", "The dipolar part is summed over the spin density of the run without spin–orbit coupling. It leaves out each atom's field on itself, taking an atom to be all the points that lie nearest to it. With touching spheres as the atoms, it would be −0.079 meV per magnetic atom, in place of −0.074.", "In its projected form, r²SCAN sees the spin density only along the direction that is being tested, so a tilt of the spins away from that direction has no exchange field. Symmetry lets the spins cant when they lie along some of these directions. The projected form leaves out the energy of that canting, which can exceed the whole anisotropy, and reverse its sign. Second variation in the multicollinear form, which includes canting but can also give an ion a false anisotropy, above all one of spin ½, would make the whole energy along a less that along c +0.049 meV per magnetic atom, in place of +0.001.", "The finest k-mesh has 256 points, with a smearing of 0.05 eV. The directions are compared by their free energies at that smearing. The PAW data and the cutoff, of 594 eV, are the defaults of the DFT code."]}, "run_times": {"this_property": ["r²SCAN single point (24 atoms, 32 k-points, spin-polarised): 72 s on 4 vCPUs (Intel Xeon).", "NumPy and SciPy, dipolar sum over the spin density: 51 s on 4 vCPUs (Intel Xeon).", "r²SCAN single point with force-theorem magnetic anisotropy, continued from the converged state, 3 runs (24 atoms, 32 k-points, spin-polarised): from 3.6 min to 12 min (256-point k-mesh for the non-self-consistent bands) on 4 vCPUs (Intel Xeon), summing to 25 min.", "Together these used 1.8 vCPU-hours."]}}